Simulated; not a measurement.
{"formula": "CoPtO4", "space_group": "P2_1/c", "property": "Bader charges", "method": {"name": "r²SCAN+U (U = 2.3 eV on Co), with Bader's analysis of the density", "program": "our DFT code", "known_error": "In our tests on over 100 crystals, our DFT code's and VASP's mean charges of an element differed by 0.01 e in the median, and by about 0.3 e at most, in perchlorates, where our DFT code's match a calculation with all the electrons."}, "notes": ["A Bader charge is not an oxidation state: in a salt it's usually smaller, and in an alloy it also counts how the atoms share the space.", "Our own script averages the atoms' charges, and gives any maximum of the density on a bond between two like atoms of a non-metal or metalloid to those atoms.", "Electrons between the atoms, as in an electride, count as an atom's unless the density has a maximum there.", "The values leave out spin–orbit coupling.", "The remaining notes are on the crystal's structure and ground state.", "r²SCAN+U can choose the wrong magnetic order, or give one to a crystal that really has none."], "caution": "The crystal's structure or ground state is in some doubt; see the notes after the results.", "values": {"mean_charges_e": {"Co": 1.63, "Pt": 1.88, "O": -0.88}, "mean_basin_volumes_Å3": {"Co": 7.1, "Pt": 11.5, "O": 10.0}}, "structure": {"cell": {"a": 5.396, "b": 4.345, "c": 5.415, "beta": 112.54}, "sites": [["Co", "2a", 0, 0, 0], ["Pt", "2d", 0.5, 0, 0.5], ["O", "4e", 0.1568, 0.222, 0.3274], ["O", "4e", 0.3259, 0.7133, 0.6569]], "relaxed_in": "r²SCAN+U (U = 2.3 eV on Co)", "starting_structure": "a calculated one from the Alexandria database"}, "ground_state": {"method": "r²SCAN+U", "program": "our DFT code", "energy_above_hull_meV_per_atom": 42, "magnetic_order": "ferromagnetic"}, "notes_on_the_results": {"notes": ["The remaining notes are on the crystal's structure and ground state.", "Another structure of this formula, one from Alexandria in space group Fdd2, lies 8 meV per atom below the crystal.", "The crystal comes out as a metal with its U, which suits insulators: a U favours moments, and an order of charges or orbitals that would open a gap can be missed."]}, "run_times": {"this_property": ["Our DFT code, r²SCAN+U single point with Bader charges (12 atoms, 756 k-points, spin-polarised): 37 s on 16 vCPUs (AMD EPYC)."]}}